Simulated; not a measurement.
{"formula": "Na2TlAsBr6", "space_group": "R3", "property": "electric field gradients and quadrupole couplings", "method": {"name": "r²SCAN+rVV10", "program": "dft", "known_error": "In our tests on 74 crystals, 83 quadrupole couplings of various elements lay typically 10% from the measured ones, and within 25% four times in five, though small ones can be far off."}, "notes": ["The gradients are for atoms at rest. Vzz is the tensor's principal value of largest size. A coupling is the size of eQVzz/h, for the isotope's tabulated quadrupole moment Q (Stone, IAEA, INDC(NDS)-0833, 2021). A site's number counts its element's sites in the structure's order.", "Spin–orbit coupling is left out, which can move the gradients at and beside Tl. In our tests it moved some heavy elements' by next to nothing, and Bi's in Bi₂Se₃ by over half.", "We haven't compared a gradient at Tl with measurement, so the known error doesn't cover it.", "The remaining notes are on the crystal's structure and ground state.", "Without spin–orbit coupling, the gap in r²SCAN+rVV10 of a halide of Tl or Pb is typically about 10% too narrow.", "With spin–orbit coupling a gap in r²SCAN+rVV10 is usually too narrow, so it needn't be nearer the real one than the gap without."], "values": {"sites": {"Na1": {"Vzz_1e21_V_per_m2": 0.27, "asymmetry": 0.0, "isotope": "23Na", "quadrupole_coupling_size_MHz": 0.681, "highest_NQR_line_MHz": 0.34}, "Na2": {"Vzz_1e21_V_per_m2": -0.042, "asymmetry": 0.0, "isotope": "23Na", "quadrupole_coupling_size_MHz": 0.105, "highest_NQR_line_MHz": 0.053}, "Tl": {"Vzz_1e21_V_per_m2": 2.53, "asymmetry": 0.0}, "As": {"Vzz_1e21_V_per_m2": 0.0}, "Br1": {"Vzz_1e21_V_per_m2": 28.8, "asymmetry": 0.25, "Vzz_axis": "towards a neighbouring As", "isotope": "79Br", "quadrupole_coupling_size_MHz": 215, "highest_NQR_line_MHz": 109}, "Br2": {"Vzz_1e21_V_per_m2": 30.4, "asymmetry": 0.16, "Vzz_axis": "towards a neighbouring As", "isotope": "79Br", "quadrupole_coupling_size_MHz": 227, "highest_NQR_line_MHz": 114}}}, "structure": {"cell": {"a": 7.303, "c": 20.07}, "sites": [["Na", "3a", 0, 0, 0], ["Na", "3a", 0, 0, 0.4783], ["Tl", "3a", 0, 0, 0.186], ["As", "3a", 0, 0, 0.6684], ["Br", "9b", 0.0042, 0.3084, 0.7436], ["Br", "9b", 0.0418, 0.737, 0.5881]], "relaxed_in": "r²SCAN+rVV10", "starting_structure": "a calculated one from the Alexandria database"}, "ground_state": {"method": "r²SCAN+rVV10", "program": "dft", "energy_above_hull_meV_per_atom": 57, "magnetic_order": "none"}, "notes_on_the_results": {"notes": ["By Löwdin's projections, Br1's p orbital along the axis of Vzz holds 1.62 electrons, and the two across it 1.92 each on average; Br2's p orbital along the axis of Vzz holds 1.59 electrons, and the two across it 1.90 each on average. These counts move charge from anions to cations, so they compare only between sites with like neighbours, and to about 0.03 electron. In our tests such counts followed large changes of a gradient, but not always those of about 10%.", "At As, Vzz is under 0.005 in size, and is counted as zero."]}, "run_times": {"this_property": ["r²SCAN+rVV10 single point with electric field gradients (10 atoms, 5×5×5 k-mesh): 47 s on 4 vCPUs (Intel Xeon).", "r²SCAN+rVV10 single point (10 atoms, 5×5×5 k-mesh): 63 s on 4 vCPUs (Intel Xeon).", "Together these used 7.3 vCPU-minutes."]}}